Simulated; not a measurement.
{"formula": "TaMnRuGa", "space_group": "F-43m", "property": "relaxed structure and formation energy", "method": {"name": "r²SCAN", "program": "dft", "known_error": "On magnetic metals in our tests, it missed measured formation enthalpies by 0.08 eV per atom and volumes by 2% on average. Its competing phases and elements may have used any of our builds. Put on one zero, their energies agreed within 0.13 meV per atom in nine of ten, but about one magnetic run in fifty ended in another state."}, "notes": ["A learned potential took the relaxation's first steps, and DFT finished it. No distortion of lower symmetry was looked for, except any that an order of spins or orbitals brings, so the crystal may be unstable against one.", "The values with spin–orbit coupling rest on a further run, with no atom moved and the spins started along c. All the others leave it out.", "The hull is built from a list of measured and predicted phases of these elements, in the same method. Most of those were relaxed by a learned potential and then loosely by DFT, which in a few left the potential's cell as it was.", "In our tests the cohesive energies of 22 transition metals missed by 0.4 eV per atom on average, and a compound carries its elements' errors in proportion.", "The states at the Fermi level are averaged over about 0.1 eV.", "Our list of phases has no other structure of this formula, so none was compared.", "r²SCAN can give a metal moments that are too large, or that the real one lacks, and can choose the wrong order."], "caution": "Some of these results are doubtful; see the notes after them.", "structure": {"cell": {"a": 6.16}, "sites": [["Ta", "4a", 0, 0, 0], ["Mn", "4c", 0.25, 0.25, 0.25], ["Ru", "4d", 0.75, 0.75, 0.75], ["Ga", "4b", 0.5, 0.5, 0.5]], "relaxed_in": "r²SCAN", "before_relaxation": {"source": "a calculated one from the Open Quantum Materials Database", "space_group": "F-43m", "cell": {"a": 6.106}, "sites": [["Ta", "4a", 0, 0, 0], ["Mn", "4c", 0.25, 0.25, 0.25], ["Ru", "4d", 0.75, 0.75, 0.75], ["Ga", "4b", 0.5, 0.5, 0.5]]}}, "values": {"formation_energy_eV_per_atom": -0.327, "energy_above_hull_meV_per_atom": 110, "cohesive_energy_eV_per_atom": 5.41, "band_gap_eV": 0.0, "states_at_fermi_level_per_eV_per_atom": 0.49, "unenhanced_sommerfeld_coefficient_mJ_per_K2_per_mol_of_atoms": 1.16, "density_g_per_cm3": 11.56, "volume_Å3_per_atom": 14.61, "magnetic_order": "antiferromagnetic", "kind_of_order_is_decided_in_this_method": true, "net_moment_μB_per_formula_unit": 0.0, "formation_energy_with_spin_orbit_eV_per_atom": -0.33, "band_gap_with_spin_orbit_eV": 0.0, "states_at_fermi_level_with_spin_orbit_per_eV_per_atom": 0.49, "dimensions_of_bonding": 3, "is_polar": false, "nearest_neighbours_Å": {"Mn–Ga": 2.67, "Ta–Mn": 2.67, "Ta–Ru": 2.67}, "neighbours": {"Ta": "4 Mn at 2.67 Å, 4 Ru at 2.67 Å and 6 Ga at 3.08 Å", "Mn": "4 Ta at 2.67 Å, 4 Ga at 2.67 Å and 6 Ru at 3.08 Å", "Ru": "4 Ta at 2.67 Å, 4 Ga at 2.67 Å and 6 Mn at 3.08 Å", "Ga": "4 Mn at 2.67 Å, 4 Ru at 2.67 Å and 6 Ta at 3.08 Å"}, "lowest_mixture_of_other_formulas": [{"formula": "Ru2TaGa", "space_group": "Fm-3m", "share_of_atoms": 0.5, "formation_energy_eV_per_atom": -0.656, "structure_is_from": "the Materials Project"}, {"formula": "Mn3Ga", "space_group": "I4/mmm", "share_of_atoms": 0.278, "formation_energy_eV_per_atom": -0.172, "structure_is_from": "the Materials Project"}, {"formula": "Ta3Ga2", "space_group": "P4/mbm", "share_of_atoms": 0.139, "formation_energy_eV_per_atom": -0.364, "structure_is_from": "the Materials Project"}, {"formula": "TaMn", "space_group": "Pm-3m", "share_of_atoms": 0.083, "formation_energy_eV_per_atom": -0.131, "structure_is_by_analogy": true}], "energy_above_that_mixture_meV_per_atom": 110}, "notes_on_the_results": {"notes": ["The formation energy is relative to bcc Ta, antiferromagnetic δ-Mn (lower in r²SCAN than its usual form), hcp Ru and α-Ga.", "In its magnetic order, a distortion strains the crystal by up to 2.0%, which is averaged out in the structure that is given."]}, "run_times": {"relaxation_and_ground_state": ["The learned potential PET-OMat, first guess at the structure, which DFT may not use (4 atoms): 11 s on 4 vCPUs (AMD EPYC).", "r²SCAN single point, 10 runs: from 5 s (4 atoms, 1,024 k-points, spin-polarised, light settings) to 26 s (8 atoms, 512 k-points, spin-polarised, light settings) on 4 vCPUs (AMD EPYC), summing to 1.9 min.", "r²SCAN single point, 3 runs (spin-polarised): from 13 s (16 atoms, 256 k-points, light settings) to 48 s (16 atoms, 1,024 k-points) on 16 vCPUs, summing to 90 s.", "r²SCAN relaxation, 3 runs (4 atoms, 9×9×9 k-mesh, spin-polarised): from 11 s (4 steps) to 16 s (5 steps) on 4 vCPUs (AMD EPYC), summing to 38 s.", "r²SCAN relaxation, 6 runs (spin-polarised): from 10 s (4 atoms, 16×16×16 k-mesh, 4 steps) to 47 s (8 atoms, 2,048 k-points, 5 steps) on 16 vCPUs (AMD EPYC), summing to 2.3 min.", "r²SCAN single point, 2 runs (4 atoms, spin-polarised, light settings): 13 s (9×9×9 k-mesh) and 15 s (864 k-points) on 4 vCPUs (AMD EPYC).", "r²SCAN single point with band energies (8 atoms, 2,048 k-points, bands at 186 k-points, spin-polarised): 34 s on 16 vCPUs (AMD EPYC).", "r²SCAN single point with density of states (8 atoms, 245 k-points, 1,960-point k-mesh for the density of states, spin-polarised): 17 s on 16 vCPUs (AMD EPYC).", "r²SCAN+SOC single point with density of states (8 atoms, 245 k-points, 1,960-point k-mesh for the density of states): 32 s on 16 vCPUs (AMD EPYC).", "Together these used 96 vCPU-minutes."]}}